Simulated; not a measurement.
{"formula": "PtAu2Zn", "space_group": "P4mm", "property": "plasma frequency and Fermi velocity", "method": {"name": "r²SCAN", "program": "The DFT code and BoltzTraP2 26.3.1", "known_error": "In our tests on 28 metals, its plasma frequencies missed the measured ones by 13% in the median and were mostly too high, most of all in the magnets Fe and FeSn, at 1.7 and 2.6 times the measured."}, "notes": ["BoltzTraP2 interpolated the bands from 288 irreducible k-points. The sums over the Fermi surface are at 300 K, without spin–orbit coupling. The plasma frequency is Drude's, unscreened. All electrons are taken to have one mean free path λ, which isn't calculated. Correlations that make electrons heavier are left out."], "structure": {"cell": {"a": 2.881, "c": 7.666}, "sites": [["Pt", "1a", 0, 0, 0], ["Au", "1a", 0, 0, 0.4542], ["Au", "1b", 0.5, 0.5, 0.7331], ["Zn", "1b", 0.5, 0.5, 0.2117]], "relaxed_in": "r²SCAN", "starting_structure": "a calculated one from the Alexandria database"}, "values": {"plasma_frequency_eV": 7.46, "rms_fermi_velocity_1e5_m_per_s": 11.0, "resistivity_times_mean_free_path_1e-16_ohm_m2": 10.1, "lowest_plasma_frequency_eV": 7.23, "highest_plasma_frequency_eV": 7.89, "resistivity_times_mean_free_path_along_best_axis_1e-16_ohm_m2": 9.82, "resistivity_times_mean_free_path_along_worst_axis_1e-16_ohm_m2": 10.3}, "ground_state": {"method": "r²SCAN", "program": "dft", "energy_above_hull_meV_per_atom": 80, "magnetic_order": "none"}, "notes_on_the_results": {"notes": ["The plasma frequency is 7.23 eV in the ab plane and 7.89 along c, with a root mean square of 7.46. On their own k-mesh, these sums have 0.28 states per eV and atom at the Fermi level.", "The resistivity times λ is 10.3 × 10⁻¹⁶ Ω m² in the ab plane and 9.82 along c, with a harmonic mean of 10.1."]}, "run_times": {"this_property": ["r²SCAN single point with band energies, 3 runs (4 atoms, 726 k-points): from 20 s (bands at 126 k-points) to 35 s (bands at 320 k-points) on 4 vCPUs (Intel Xeon), summing to 86 s.", "BoltzTraP2, band interpolation and Boltzmann transport, 2 runs (4 atoms, 5 bands): 11 s (288 irreducible k-points) and 15 s (126 irreducible k-points) on 4 vCPUs (AMD EPYC).", "Together these used 7.5 vCPU-minutes."]}}